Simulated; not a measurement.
{"formula": "Ca2IrSb2", "space_group": "C2/m", "property": "electric field gradients and quadrupole couplings", "method": {"name": "r²SCAN+rVV10", "program": "dft", "known_error": "These runs use's own PAW data, which differ from the ground state's."}, "notes": ["The gradients are for atoms at rest. Vzz is the tensor's principal value of largest size. A coupling is the size of eQVzz/h, for the isotope's tabulated quadrupole moment Q (Stone, IAEA, INDC(NDS)-0833, 2021). A site's number counts its element's sites in the structure's order.", "Spin–orbit coupling is left out, which can move the gradients at and beside Ir and Sb. In our tests it moved some heavy elements' by next to nothing, and Bi's in Bi₂Se₃ by over half."], "values": {"sites": {"Ca1": {"Vzz_1e21_V_per_m2": -2.58, "asymmetry": 0.39, "isotope": "43Ca", "quadrupole_coupling_size_MHz": 2.55, "highest_NQR_line_MHz": 0.537}, "Ca2": {"Vzz_1e21_V_per_m2": 1.07, "asymmetry": 0.14, "isotope": "43Ca", "quadrupole_coupling_size_MHz": 1.05, "highest_NQR_line_MHz": 0.225}, "Ir": {"Vzz_1e21_V_per_m2": 11.9, "asymmetry": 0.2, "Vzz_axis": "at 88° to its shortest bond (to Sb)", "isotope": "191Ir", "quadrupole_coupling_size_MHz": 235, "highest_NQR_line_MHz": 118}, "Sb1": {"Vzz_1e21_V_per_m2": 21.8, "asymmetry": 0.24, "isotope": "121Sb", "quadrupole_coupling_size_MHz": 286, "highest_NQR_line_MHz": 84.7}, "Sb2": {"Vzz_1e21_V_per_m2": 31.8, "asymmetry": 0.18, "isotope": "121Sb", "quadrupole_coupling_size_MHz": 417, "highest_NQR_line_MHz": 124}}}, "structure": {"cell": {"a": 10.98, "b": 4.566, "c": 11.092, "beta": 116.92}, "sites": [["Ca", "4i", 0.0032, 0, 0.3353], ["Ca", "4i", 0.1867, 0, 0.1212], ["Ir", "4i", 0.2774, 0, 0.6601], ["Sb", "4i", 0.3381, 0, 0.4465], ["Sb", "4i", 0.4821, 0, 0.1245]], "relaxed_in": "r²SCAN+rVV10", "starting_structure": "a calculated one from the Alexandria database"}, "ground_state": {"method": "r²SCAN+rVV10", "program": "dft", "energy_above_hull_meV_per_atom": 67, "magnetic_order": "none"}, "notes_on_the_results": {"notes": ["By Löwdin's projections in the DFT code, Ir's d orbitals hold 8.29 electrons, and dxy + dx²−y² − (dxz + dyz)/2 − dz² is −0.01, with z along the axis of Vzz. These counts move charge from anions to cations, so they compare only between sites with like neighbours, and to about 0.03 electron. A positive imbalance makes Vzz more positive, but uneven p orbitals, which aren't counted, often outweigh it.", "The gradient at Ir is less sure than the known error says.", "At Ca1, Ca2, Sb1 and Sb2, a coarser mesh of k-points may change the gradient by up to a quarter, or by 0.04 × 10²¹ V/m² where it is small."]}, "run_times": {"this_property": ["r²SCAN+rVV10 single point with electric field gradients (10 atoms, 1,620 k-points): 42 s on 16 vCPUs (Intel Xeon).", "r²SCAN+rVV10 single point with electric field gradients on a coarser k-mesh as a check (10 atoms, 960 k-points): 3.6 min on 4 vCPUs (Intel Xeon).", "r²SCAN+rVV10 single point (10 atoms, 450 k-points): 24 s on 16 vCPUs (AMD EPYC).", "Together these used 32 vCPU-minutes."]}}